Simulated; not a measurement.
{"material": "Fd-3m LaPt₂(111) on Imm2 Cu₂GeTe₃(121)", "family": "joints between two conductors", "design": {"substrate": "Cu2GeTe3", "film": "LaPt2", "fit": 1}, "method": "One abrupt interface between two stoichiometric slabs in vacuum, at 0 K, with the film strained to the substrate. Indices are on the axes of each space group's standard setting. Each crystal was relaxed beforehand in r²SCAN+rVV10 in VASP. The learned potential PET-MAD ranked its faces and endings, and with D3 chose the arrangement, and but for magnetic metals and some other magnets set the film's thinning and inner displacements and each slab's far face, which DFT holds as they are. r²SCAN+rVV10 in our DFT code (PAW, 480 eV, dipole correction) relaxed up to 6 Å on each side of the interface, and the same atoms of each slab alone, for up to three pairs of endings. The values are those of the pair with the highest work of separation less the cost of its two cuts, which is the potential's less what the bare slabs gain in DFT.", "check_against_measurements": {"summary": "The works were compared with published values for 30 pairs. The 6 pairs of solid elements, whose values rest on estimated surface energies, were 0.27 J/m² off (root mean square), but the 24 of a metal on a carbide, nitride or boride, mostly measured as liquid drops and then raised by 28% (the median by which the solid metals' calculated surface energies exceed their liquids' measured surface tensions), were 1.3 J/m² too high on average, and their differences hardly beat predicting none (1.15 against 1.26 J/m²). The work functions of 41 faces, nearly all of elements, were 0.31 eV off, and 0.11 eV too low on average. Works between other compounds, and the distance, are unchecked. About a fifth of the library was added after this comparison: most of its magnets, ordered alloys and semimetals, every crystal of over 24 atoms, and those with Pr, Nd or a noble gas.", "properties": {"work of separation": {"bar": "missed, with an error in a change of 1.18 J/m², against a bar of 0.45 and 1.44 for predicting no change", "least_change_taken_as_resolved": "1.45 J/m²"}, "contact potential": {"bar": "missed, with an error in a change of 0.41 eV, against a bar of 0.30 and 0.82 for predicting no change", "least_change_taken_as_resolved": "0.45 eV"}}}, "warnings": ["Nothing tests how far the two crystals would react in time, or whether this interface could be grown. Other faces, endings or oxygen contents can give very different values."], "caution": "Some of these results are doubtful; see the notes after them.", "substrate": {"formula": "Cu2GeTe3", "space_group": "Imm2", "lattice_lengths_A": [4.28, 12.592, 5.886], "face": "(121)", "cells_in_the_ending": 1, "outer_planes_before_relaxing": "Te, Ge at 0.3 Å, CuTe at 1.1 Å, CuTe at 2.2 Å", "on_the_relaxed_bare_face": "each element's outermost atom lies at a depth of 0.0 Å for Te, 1.5 Å for Ge and 1.7 Å for Cu", "bare_work_function_eV": 4.44}, "film": {"formula": "LaPt2", "space_group": "Fd-3m", "lattice_lengths_A": [7.801, 7.801, 7.801], "face": "(111)", "cells_in_the_ending": 1, "outer_planes_before_relaxing": "La, Pt at 0.6 Å, La at 1.1 Å, Pt₃ at 2.8 Å", "on_the_relaxed_bare_face": "each element's outermost atom lies at a depth of 0.0 Å for La and 2.5 Å for Pt", "note": "The lattice lengths are the unstrained crystal's, and the bare levels the strained film's.", "bare_work_function_eV": 2.86}, "fit": "4 cells of LaPt₂(111) on 2 of Cu₂GeTe₃(121), with [1-21] along [3-1-1], in 104.6 Å² and 120 atoms; the film is strained by +0.2% and −1.0% in the plane and +0.5% along its normal", "values": {"work_of_separation_J_per_m2": 2.46, "shortest_distance_across_A": 2.43, "contact_potential_eV": -1.59}, "standard_errors": {"work_of_separation_J_per_m2": 0.12, "contact_potential_eV": 0.52, "shortest_distance_across_A": 0.05}, "definitions": {"work_of_separation_J_per_m2": "The energy to part the interface into two relaxed slabs, with the film still strained.", "shortest_distance_across_A": "The shortest distance between an atom of the substrate and one of the film.", "contact_potential_eV": "The film's work function less the substrate's, on the bare faces that join.", "standard_errors": "Rough allowances for tied endings, a field in a slab, charge in r²SCAN's bands or a semimetal's gap on the k-mesh. They aren't statistical, and leave out the method's own error."}, "search": ["the learned potential PET-MAD, with D3's dispersion, relaxed 48 placings of 3 pairs of endings, and has a work of separation of 2.60 J/m² for this one", "Cu₂GeTe₃ ends, before relaxing and in one cell of its face, in Te, Ge at 0.3 Å, CuTe at 1.1 Å, CuTe at 2.2 Å", "LaPt₂ ends, before relaxing and in one cell of its face, in La, Pt at 0.6 Å, La at 1.1 Å, Pt₃ at 2.8 Å"], "other_endings": ["in the same DFT with LaPt₂ ending in La, Pt₃ at 1.7 Å, which ranks 0.02 J/m² behind: contact potential −1.87 eV and work of separation 2.31 J/m², with a bare work function of 2.57 eV for LaPt₂ and Pt–Ge nearest across (its joined cell's furthest atom, of La, moved 2.42 Å; less sure, for a rearranged joined cell, a rearranged bare slab, the start of a reaction or of mixing and a slab that may have changed form)", "in the same DFT with LaPt₂ ending in Pt, La at 0.6 Å, Pt₃ at 2.3 Å, which ranks 0.12 J/m² behind: contact potential −0.55 eV and work of separation 2.22 J/m², with a bare work function of 3.89 eV for LaPt₂ and Pt–Ge nearest across (its joined cell's furthest atom, of La, moved 1.81 Å; less sure, for a rearranged joined cell, a rearranged bare slab and the start of a reaction or of mixing)", "another pair of endings ties with the first, in this ranking or in the potential's alone, so its values could have come first"], "bonding": "shortest distance across 2.43 Å (Pt–Ge, the film's atom first); contacts within 1.17 times their covalent radii and 0.7 Å of both atoms' shortest: Pt–Ge 1.9 per nm² at 2.43–2.53 Å, Pt–Cu 1.0 per nm² at 2.66 Å, Pt–Te 2.9 per nm² at 2.69–2.82 Å, La–Ge 1.9 per nm² at 3.08–3.23 Å, La–Cu 4.8 per nm² at 3.10–3.68 Å, La–Te 17.2 per nm² at 3.11–3.80 Å", "structure": {"cell_A": [[6.149, 7.19, 0.0], [-8.395, 7.19, 0.0], [0.0, 0.0, 38.4]], "symbols": "Cu Te Cu Te Ge Te Cu Te Cu Te Ge Te Cu Te Cu Te Ge Te Cu Te Cu Te Ge Te Cu Te Cu Te Ge Te Cu Te Cu Te Ge Te Cu Te Cu Te Ge Te Cu Te Cu Te Ge Te Pt Pt Pt La Pt La Pt Pt Pt La Pt La Pt Pt Pt La Pt La Pt Pt Pt La Pt La Pt Pt Pt La Pt La Pt Pt Pt La Pt La Pt Pt Pt La Pt La Pt Pt Pt La Pt La Pt Pt Pt La Pt La Pt Pt Pt La Pt La Pt Pt Pt La Pt La Pt Pt Pt La Pt La", "substrate_atoms": 48, "positions_from_the_learned_potential_A": [[-6.55, 7.13, 7.77], [2.93, 6.66, 6.91], [3.0, 4.61, 8.42], [-3.25, 10.6, 7.94], [-3.41, 8.18, 8.8], [-8.32, 7.23, 9.42], [-2.34, 11.91, 9.9], [1.27, 3.97, 10.13], [1.32, 1.59, 11.02], [-4.68, 7.97, 11.22], [2.57, 5.35, 11.91], [-3.35, 11.78, 12.24], [-3.27, 9.33, 12.76], [-0.01, 1.39, 13.24], [-2.31, 13.33, 14.03], [1.36, 5.31, 14.24], [1.36, 2.69, 15.06], [-4.43, 8.86, 14.98], [2.94, 6.91, 15.42], [-3.34, 12.98, 16.4], [-2.74, 10.46, 16.2], [-0.89, 2.55, 17.29], [-0.31, 6.94, 18.04], [1.68, 4.97, 18.21], [0.72, 7.13, 7.77], [-4.34, 6.66, 6.91], [-4.27, 4.61, 8.42], [-2.13, 3.41, 7.94], [3.86, 8.18, 8.8], [-1.04, 7.23, 9.42], [-1.22, 4.72, 9.9], [0.14, 11.16, 10.13], [0.2, 8.78, 11.02], [2.6, 7.97, 11.22], [-4.7, 5.35, 11.91], [-2.23, 4.59, 12.24], [-2.48, 2.19, 13.19], [-0.97, 8.41, 13.19], [-1.11, 6.0, 14.03], [-6.01, 5.31, 14.24], [-0.5, 10.03, 15.18], [2.18, 9.38, 15.49], [-4.58, 6.47, 16.05], [-2.1, 5.7, 16.4], [-3.35, 3.71, 17.65], [-2.48, 9.02, 18.28], [0.06, 0.36, 18.32], [-5.68, 5.27, 18.22], [-3.48, 3.59, 31.49], [-1.35, 1.76, 31.49], [-0.86, 4.5, 31.48], [1.22, 2.69, 30.41], [-1.91, 3.27, 29.3], [5.32, 7.47, 28.81], [-0.34, 2.97, 27.1], [-6.64, 8.36, 27.09], [3.22, 9.26, 27.09], [5.32, 7.47, 25.4], [1.21, 2.68, 24.87], [-1.97, 3.3, 24.13], [-5.65, 9.57, 22.64], [0.57, 4.17, 22.64], [0.14, 1.45, 22.66], [-1.3, 3.02, 20.51], [5.01, 7.21, 20.41], [-5.75, 9.19, 17.74], [-7.68, 7.19, 31.49], [-5.55, 5.36, 31.49], [-5.05, 8.1, 31.48], [-2.97, 6.28, 30.41], [-6.1, 6.87, 29.3], [1.12, 11.06, 28.81], [-4.54, 6.57, 27.1], [-2.45, 4.77, 27.09], [-0.98, 12.86, 27.09], [1.12, 11.06, 25.4], [-2.97, 6.25, 24.84], [-6.09, 6.83, 24.3], [-1.47, 6.03, 22.53], [-3.56, 7.77, 22.61], [-4.06, 5.1, 22.51], [-6.34, 7.18, 20.92], [1.84, 10.75, 20.08], [-3.02, 6.21, 19.78], [-2.51, 8.99, 31.49], [-0.37, 7.16, 31.49], [0.12, 9.9, 31.48], [2.2, 8.08, 30.41], [-0.93, 8.66, 29.3], [0.14, 5.67, 28.81], [0.63, 8.36, 27.1], [2.73, 6.57, 27.09], [-1.95, 7.46, 27.09], [0.14, 5.67, 25.4], [2.16, 8.1, 24.87], [-0.95, 8.67, 24.22], [3.72, 7.65, 22.69], [1.78, 9.58, 22.56], [1.14, 6.87, 22.65], [-0.4, 8.81, 20.77], [-0.04, 5.8, 20.28], [2.79, 7.94, 18.38], [1.69, 5.39, 31.49], [-4.57, 10.75, 31.49], [4.32, 6.3, 31.48], [-2.0, 11.68, 30.41], [3.27, 5.07, 29.3], [-4.05, 9.27, 28.81], [-3.56, 11.96, 27.1], [-1.47, 10.16, 27.09], [2.25, 3.87, 27.09], [-4.05, 9.27, 25.4], [-1.96, 11.62, 24.85], [3.3, 5.06, 24.38], [-0.43, 11.34, 22.44], [-2.52, 13.11, 22.64], [-3.02, 10.46, 22.57], [2.9, 4.9, 21.05], [-4.13, 9.25, 20.37], [-2.37, 11.82, 19.62]], "relaxed_positions_A": [[-6.55, 7.13, 7.77], [2.93, 6.66, 6.91], [3.0, 4.61, 8.42], [-3.25, 10.6, 7.94], [-3.41, 8.18, 8.8], [-8.32, 7.23, 9.42], [-2.34, 11.91, 9.9], [1.27, 3.97, 10.13], [1.32, 1.59, 11.02], [-4.68, 7.97, 11.22], [2.57, 5.35, 11.91], [-3.35, 11.78, 12.24], [-3.26, 9.32, 12.74], [0.0, 1.43, 13.25], [-2.29, 13.36, 13.99], [1.34, 5.32, 14.23], [1.38, 2.72, 15.09], [-4.43, 8.93, 14.99], [2.94, 6.92, 15.4], [-3.34, 12.99, 16.37], [-2.72, 10.49, 16.22], [-0.94, 2.53, 17.35], [-0.32, 6.94, 18.1], [1.67, 4.95, 18.21], [0.72, 7.13, 7.77], [-4.34, 6.66, 6.91], [-4.27, 4.61, 8.42], [-2.13, 3.41, 7.94], [3.86, 8.18, 8.8], [-1.04, 7.23, 9.42], [-1.22, 4.72, 9.9], [0.14, 11.16, 10.13], [0.2, 8.78, 11.02], [2.6, 7.97, 11.22], [-4.7, 5.35, 11.91], [-2.23, 4.59, 12.24], [-2.47, 2.19, 13.18], [-0.97, 8.43, 13.2], [-1.16, 6.02, 14.04], [-6.0, 5.32, 14.23], [-0.48, 10.02, 15.21], [2.18, 9.38, 15.5], [-4.51, 6.51, 15.98], [-2.1, 5.7, 16.44], [-3.43, 3.75, 17.72], [-2.5, 9.04, 18.32], [0.03, 0.28, 18.28], [-5.69, 5.29, 18.17], [-3.47, 3.59, 31.47], [-1.34, 1.76, 31.48], [-0.84, 4.5, 31.47], [1.24, 2.69, 30.4], [-1.89, 3.27, 29.28], [5.33, 7.47, 28.79], [-0.33, 2.97, 27.08], [-6.63, 8.36, 27.08], [3.24, 9.26, 27.08], [5.33, 7.47, 25.39], [1.22, 2.68, 24.88], [-1.94, 3.29, 24.16], [-5.66, 9.58, 22.64], [0.58, 4.16, 22.63], [0.15, 1.45, 22.65], [-1.43, 3.04, 20.54], [5.07, 7.27, 20.43], [-5.77, 9.15, 17.8], [-7.67, 7.19, 31.47], [-5.53, 5.36, 31.48], [-5.04, 8.1, 31.47], [-2.96, 6.28, 30.4], [-6.09, 6.87, 29.28], [1.13, 11.06, 28.79], [-4.53, 6.57, 27.08], [-2.43, 4.77, 27.08], [-0.96, 12.86, 27.08], [1.13, 11.06, 25.39], [-2.94, 6.26, 24.85], [-6.06, 6.85, 24.26], [-1.46, 6.02, 22.56], [-3.55, 7.77, 22.62], [-4.05, 5.09, 22.59], [-6.32, 7.13, 20.9], [1.63, 10.87, 20.15], [-3.04, 6.25, 19.84], [-2.5, 8.99, 31.47], [-0.36, 7.16, 31.48], [0.13, 9.9, 31.47], [2.21, 8.08, 30.4], [-0.92, 8.66, 29.28], [0.16, 5.67, 28.79], [0.65, 8.36, 27.08], [2.74, 6.57, 27.08], [-1.94, 7.46, 27.08], [0.16, 5.67, 25.39], [2.17, 8.11, 24.87], [-0.92, 8.68, 24.2], [3.73, 7.66, 22.69], [1.81, 9.57, 22.55], [1.15, 6.87, 22.66], [-0.38, 8.74, 20.77], [-0.03, 5.74, 20.31], [2.75, 7.9, 18.38], [1.7, 5.39, 31.47], [-4.56, 10.75, 31.48], [4.33, 6.3, 31.47], [-1.99, 11.68, 30.4], [3.28, 5.07, 29.28], [-4.04, 9.27, 28.79], [-3.55, 11.96, 27.08], [-1.46, 10.16, 27.08], [2.26, 3.87, 27.08], [-4.04, 9.27, 25.39], [-1.91, 11.62, 24.84], [3.31, 5.06, 24.33], [-0.42, 11.35, 22.39], [-2.52, 13.12, 22.66], [-3.03, 10.45, 22.62], [2.93, 4.96, 21.05], [-4.18, 9.25, 20.41], [-2.28, 11.77, 19.81]], "largest_force_eV_per_A": 0.051}, "notes_on_the_results": {"warnings": ["The joined cell has rearranged, moving an atom of Te in Cu₂GeTe₃ by 1.8 Å and an atom of La in LaPt₂ by 2.5 Å, and another search could end elsewhere.", "The crystals have begun to react or mix, and the values include that. These atoms have lost at least half of their shortest bonds to their own crystal, and are bonded to the other: 1 Te of Cu₂GeTe₃ (from Cu to Pt) and 1 La of LaPt₂ (from Pt to Ge).", "Alone, the slab of Cu₂GeTe₃ has rearranged, moving an atom of Ge by 1.4 Å. Its bare levels are that slab's, and the work is measured against it.", "In the joined cell, through much of the slab of Cu₂GeTe₃, some distances between neighbours have changed by about 0.6 Å beyond any strain, so it may no longer have the structure that is named.", "Alone, the slab of LaPt₂ has rearranged, moving an atom of La by 3.5 Å. Its bare levels are that slab's, and the work is measured against it."]}, "run_times": ["structure search with the learned potential PET-MAD and D3 (120 atoms): 298 s on 16 vCPUs (Intel Xeon).", "r²SCAN+rVV10 relaxation of a slab in our DFT code, 5 runs (48 to 120 atoms): 103 to 449 s each on 16 vCPUs (Intel Xeon).", "r²SCAN+rVV10 single point of a slab in our DFT code, 5 runs (48 to 120 atoms): 84 to 518 s each on 16 vCPUs (Intel Xeon).", "r²SCAN+rVV10 relaxation of a slab in our DFT code, 2 runs (72 to 120 atoms): 488 to 4,985 s each on 16 vCPUs (Intel Xeon).", "r²SCAN+rVV10 single point of a slab in our DFT code (120 atoms): 1,100 s on 60 vCPUs (Intel Xeon).", "r²SCAN+rVV10 single point of a slab in our DFT code (72 atoms): 959 s on 16 vCPUs (Intel Xeon).", "a step, with no result as it stopped with an error, 2 runs: 649 to 1,085 s each on 16 vCPUs (Intel Xeon)."]}